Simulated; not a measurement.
{"material": "ZrO2 with La on 3.12% of the cation sites and F on 1.56% of the anion sites, stress-free", "wanted": "its permittivity, stiffness and piezoelectric constants", "series": ["Fluorite oxides with 1 La on cation sites and 1 F on anion sites, in a cell of 32 formula units, stress-free: the host changes", "ZrO2 with 1 X on cation sites and 1 F on anion sites, in a cell of 32 formula units, stress-free: the element X changes", "ZrO2 with 1 La on cation sites and 1 X on anion sites, in a cell of 32 formula units, stress-free: the element X changes", "ZrO2 with n La on cation sites and n F on anion sites, in a cell of 32 formula units, stress-free: the number n changes"], "method": "Plane-wave PAW DFT in our DFT code, at 0 K, in a neutral periodic cell of 32 formula units, Zr31LaO63F, with a smooth cutoff centred at 570 eV (510 in HSE06). Structures were searched with the learned potential PET-MAD, and relaxed on the forces of r²SCAN+rVV10. The cations are in one fixed quasi-random arrangement. Vacancies and guest anions are on the lowest sites that a search of each stress-free phase found. The search for the tetragonal phase leans against forms in which Hf and Zr lose their eighth bond, so such a form can lie lower. The cell's edges are relaxed and its angles held, but for the monoclinic one. Values in r²SCAN, PBEsol, LDA and HSE06 are each relaxed again in that functional, on its own lattice. Gaps are between the last filled and the first empty level on four k-points that include Γ, after a search for lower electronic states. Optical permittivities and Born charges are by perturbation theory, on k-points that our DFT code refines. The ions' harmonic response, the stiffness and the Berry phases are by finite differences on the k-point (¼, ¼, ¼), and in HSE06 on those four points.", "definitions": "Permittivities are relative and at fixed strain, stiffnesses are at fixed field, and piezoelectric constants are the proper ones. All are those of one domain, with no part from moving walls, hopping defects or a change of phase. Axes 1, 2 and 3 are x, y and z, which lie along or near each cell's a, b and c. In the polar phase a is the long axis, and c points along the polarisation as counted from the fluorite structure. The tetragonal phase has a cell like the fluorite's, and its fourfold axis is that of its largest shift, which is usually a. d33f is along c, with the plane across it clamped. A mean is a third of the trace. The effective polar frequency is that at which one vibration with all the Born charges' strength would give the ions' part of the permittivity. The shifts are means along axis 3, for a field or a strain along it, and linearity is tested only there. Coordinations are Hoppe's effective ones.", "known_errors": ["Mean errors of r²SCAN+rVV10 against measurements at room temperature, with marks that were set beforehand: monoclinic and polar fluorites' static permittivity, 17% on 4 values (mark 25%); bulk yttria-stabilised zirconia's static permittivity, 21% on 4 values (mark 20%) and 44% on 1 change with doping, which misses; doped tetragonal and cubic films' static permittivity, 41% on 6 values (mark 25%), which misses; yttria-stabilised zirconia's optical permittivity, 9% on 1 value (mark 10%).", "For HfO2 and its alloys alone, the sizes were off by these amounts: static permittivity −31 to +145% (8 values).", "For ZrO2 and its alloys alone, the sizes were off by these amounts: static permittivity −11 to +27% (6 values); optical permittivity +9% (1 value).", "Laboratories differ by up to about half on these permittivities. Stiffnesses, piezoelectric constants, strained films and uncompensated vacancies weren't checked against measurements.", "Against denser k-meshes, in one or two doped cells, the semilocal permittivities, stiffnesses and e33 moved by 0.2% at most, and the shears' e by under 2%, but the one k-point splits tetragonal HfO2's two equal principal values by up to 6%.", "In 16 polar cells VASP, along our DFT code's patterns of shifts, differed on average by 2.9% in the ions' part of ε33, 3.7% in e33 and 0.6% in C33.", "In 3 doped hafnias, the standard deviation between two or three quasi-random arrangements was 0 to 2% in the monoclinic phase's mean static permittivity, 1 to 5% in the polar one's, 18 to 39% in the tetragonal one's and 7 to 43% in e33.", "In 5 doped zirconias, the standard deviation between two or three quasi-random arrangements was 0 to 1% in the monoclinic phase's mean static permittivity, 1 to 10% in the polar one's, 2 to 7% in the tetragonal one's and 3 to 32% in e33."], "phases": {"polar orthorhombic (Pca2₁)": {"mean_static_permittivity": {"r²SCAN+rVV10": 25.4, "r²SCAN": 26.3, "PBEsol": 26.8, "LDA": 24.9, "HSE06": 25.2}, "static_permittivity_11_22_33": {"r²SCAN+rVV10": [21.6, 27.2, 27.4], "r²SCAN": [22.1, 28.4, 28.3], "PBEsol": [22.8, 29.2, 28.2], "LDA": [21.4, 27.0, 26.2], "HSE06": [21.2, 27.2, 27.2]}, "mean_optical_permittivity": {"r²SCAN+rVV10": 5.01, "r²SCAN": 4.99, "PBEsol": 5.47, "LDA": 5.45, "HSE06": 4.64}, "e33_C_per_m2": {"r²SCAN+rVV10": -1.73, "r²SCAN": -1.54, "PBEsol": -1.6, "LDA": -1.82, "HSE06": -1.45}, "e31_C_per_m2": {"r²SCAN+rVV10": -1.74, "r²SCAN": -2.02, "PBEsol": -1.62, "LDA": -1.24, "HSE06": -2.11}, "e32_C_per_m2": {"r²SCAN+rVV10": -1.86, "r²SCAN": -1.86, "PBEsol": -1.75, "LDA": -1.66, "HSE06": -1.76}, "e15_C_per_m2": {"r²SCAN+rVV10": -0.27, "r²SCAN": -0.33, "PBEsol": -0.27, "LDA": -0.19, "HSE06": -0.35}, "e24_C_per_m2": {"r²SCAN+rVV10": 0.74, "r²SCAN": 0.74, "PBEsol": 0.79, "LDA": 0.79, "HSE06": 0.65}, "d33_pm_per_V": {"r²SCAN+rVV10": -3.0, "r²SCAN": -2.1, "PBEsol": -2.7, "LDA": -3.8, "HSE06": -1.8}, "d31_pm_per_V": {"r²SCAN+rVV10": -2.8, "r²SCAN": -4.4, "PBEsol": -2.6, "LDA": -0.9, "HSE06": -4.9}, "d32_pm_per_V": {"r²SCAN+rVV10": -2.9, "r²SCAN": -2.7, "PBEsol": -2.8, "LDA": -2.6, "HSE06": -2.3}, "d15_pm_per_V": {"r²SCAN+rVV10": -3.2, "r²SCAN": -4.1, "PBEsol": -3.4, "LDA": -2.1, "HSE06": -4.5}, "d24_pm_per_V": {"r²SCAN+rVV10": 8.7, "r²SCAN": 8.9, "PBEsol": 9.9, "LDA": 9.3, "HSE06": 7.4}, "d33f_pm_per_V": {"r²SCAN+rVV10": -4.81, "r²SCAN": -4.21, "PBEsol": -4.54, "LDA": -5.04, "HSE06": -3.79}, "C11_C22_C33_GPa": {"r²SCAN+rVV10": [358, 378, 361], "r²SCAN": [335, 377, 367], "PBEsol": [348, 367, 353], "LDA": [386, 386, 363], "HSE06": [331, 393, 384]}, "C23_C13_C12_GPa": {"r²SCAN+rVV10": [126, 107, 143], "r²SCAN": [126, 99, 131], "PBEsol": [126, 109, 142], "LDA": [134, 126, 162], "HSE06": [130, 96, 129]}, "C44_C55_C66_GPa": {"r²SCAN+rVV10": [85, 85, 119], "r²SCAN": [84, 78, 114], "PBEsol": [80, 79, 113], "LDA": [85, 89, 123], "HSE06": [87, 77, 115]}, "Hill_bulk_and_shear_moduli_GPa": {"r²SCAN+rVV10": [205, 104], "r²SCAN": [198, 101], "PBEsol": [202, 99], "LDA": [219, 105], "HSE06": [201, 104]}, "gap_eV": {"r²SCAN+rVV10": 4.4, "r²SCAN": 4.4, "PBEsol": 3.86, "LDA": 3.88, "HSE06": 5.55}, "lattice_constants_A": {"r²SCAN+rVV10": [5.287, 5.083, 5.106], "r²SCAN": [5.304, 5.094, 5.121], "PBEsol": [5.273, 5.072, 5.095], "LDA": [5.228, 5.038, 5.054], "HSE06": [5.287, 5.078, 5.107]}, "what_explains_them_in_r²SCAN+rVV10": {"volume_per_cation_site_A3": 34.31, "density_g_per_cm3": 6.041, "by_element": {"La": {"coordination": 7.0, "bond_A": 2.362, "bader_charge_e": 2.17, "mean_born_charge_e": 4.34, "shift_against_O_pm_per_MV_per_cm": 1.22, "shift_against_O_pm_per_percent_of_strain": -2.6}, "Zr": {"coordination": 6.7, "bond_A": 2.148, "bader_charge_e": 2.69, "mean_born_charge_e": 5.36, "shift_against_O_pm_per_MV_per_cm": 0.91, "shift_against_O_pm_per_percent_of_strain": -1.18}, "O": {"coordination": 3.4, "bond_A": 2.149, "bader_charge_e": -1.35, "mean_born_charge_e": -2.68}, "F": {"coordination": 2.9, "bond_A": 2.202, "bader_charge_e": -0.81, "mean_born_charge_e": -1.62, "shift_against_O_pm_per_MV_per_cm": -0.97, "shift_against_O_pm_per_percent_of_strain": 3.9}}, "largest_shear_stress_that_the_held_shape_leaves_GPa": 0.6, "anions'_mean_polar_shift_A": 0.285, "vacancies'_and_guest_anions'_sites": [{"what": "F", "bonded_sites": ["La", "Zr", "Zr"], "nearest_dopant_A": 2.0}], "effective_polar_frequency_per_cm": 299, "ions'_part_of_the_permittivity_33": {"linear": 22.5, "between fields of ±1 MV/cm": 22.5}, "with_the_ions_clamped": {"e33_C_per_m2": 0.64, "C33_GPa": 414}, "ions'_part_of_e33_C_per_m2": {"linear": -2.37, "between strains of ±0.5%": -2.37}}}, "tetragonal (P4₂/nmc)": {"mean_static_permittivity": {"r²SCAN+rVV10": 50.3, "r²SCAN": 58.8, "PBEsol": 53.5, "LDA": 41.0, "HSE06": 55.4}, "static_permittivity's_principal_values": {"r²SCAN+rVV10": [19.0, 65.7, 66.1], "r²SCAN": [18.8, 76.1, 81.6], "PBEsol": [20.4, 69.9, 70.1], "LDA": [21.1, 50.0, 51.8], "HSE06": [19.2, 71.6, 75.5]}, "mean_optical_permittivity": {"r²SCAN+rVV10": 5.05, "r²SCAN": 5.02, "PBEsol": 5.52, "LDA": 5.54, "HSE06": 4.69}, "Hill_bulk_and_shear_moduli_GPa": {"r²SCAN+rVV10": [186, 69]}, "gap_eV": {"r²SCAN+rVV10": 4.51, "r²SCAN": 4.53, "PBEsol": 3.94, "LDA": 3.91, "HSE06": 5.68}, "lattice_constants_A": {"r²SCAN+rVV10": [5.222, 5.103, 5.105], "r²SCAN": [5.25, 5.114, 5.117], "PBEsol": [5.199, 5.09, 5.092], "LDA": [5.13, 5.052, 5.053], "HSE06": [5.226, 5.097, 5.099]}, "share_of_Hf_and_Zr_with_eight_bonds_of_those_that_vacancies_allow": {"r²SCAN+rVV10": 0.97, "r²SCAN": 0.97, "PBEsol": 0.97, "LDA": 0.97, "HSE06": 0.97}, "what_explains_them_in_r²SCAN+rVV10": {"volume_per_cation_site_A3": 34.01, "density_g_per_cm3": 6.094, "by_element": {"La": {"coordination": 7.8, "bond_A": 2.404, "bader_charge_e": 2.15, "mean_born_charge_e": 4.23, "shift_against_O_pm_per_MV_per_cm": 1.0}, "Zr": {"coordination": 6.6, "bond_A": 2.153, "bader_charge_e": 2.7, "mean_born_charge_e": 5.43, "shift_against_O_pm_per_MV_per_cm": 2.49}, "O": {"coordination": 3.3, "bond_A": 2.157, "bader_charge_e": -1.35, "mean_born_charge_e": -2.71}, "F": {"coordination": 2.9, "bond_A": 2.228, "bader_charge_e": -0.81, "mean_born_charge_e": -1.63, "shift_against_O_pm_per_MV_per_cm": -1.49}}, "largest_shear_stress_that_the_held_shape_leaves_GPa": 0.3, "anions'_mean_tetragonal_shift_along_a_b_c_A": [0.26, 0.03, 0.04], "vacancies'_and_guest_anions'_sites": [{"what": "F", "bonded_sites": ["Zr", "Zr", "Zr", "Zr"], "nearest_dopant_A": 4.3}], "effective_polar_frequency_per_cm": 203, "ions'_part_of_the_permittivity_33": {"linear": 60.9, "between fields of ±1 MV/cm": 60.8}}}, "monoclinic (P2₁/c)": {"mean_static_permittivity": {"r²SCAN+rVV10": 20.0, "r²SCAN": 20.4, "PBEsol": 20.9, "LDA": 19.7, "HSE06": 19.6}, "static_permittivity's_principal_values": {"r²SCAN+rVV10": [16.6, 20.8, 22.7], "r²SCAN": [17.1, 21.1, 23.1], "PBEsol": [17.4, 21.5, 23.7], "LDA": [16.3, 20.3, 22.4], "HSE06": [16.8, 20.0, 22.0]}, "mean_optical_permittivity": {"r²SCAN+rVV10": 4.85, "r²SCAN": 4.8, "PBEsol": 5.25, "LDA": 5.25, "HSE06": 4.47}, "Hill_bulk_and_shear_moduli_GPa": {"r²SCAN+rVV10": [158, 88]}, "gap_eV": {"r²SCAN+rVV10": 4.17, "r²SCAN": 4.19, "PBEsol": 3.63, "LDA": 3.63, "HSE06": 5.35}, "lattice_constants_A": {"r²SCAN+rVV10": [5.304, 5.156, 5.249], "r²SCAN": [5.351, 5.183, 5.24], "PBEsol": [5.314, 5.157, 5.226], "LDA": [5.253, 5.113, 5.198], "HSE06": [5.346, 5.179, 5.211]}, "what_explains_them_in_r²SCAN+rVV10": {"angles_deg": [90.0, 90.0, 99.0], "volume_per_cation_site_A3": 35.44, "density_g_per_cm3": 5.848, "by_element": {"La": {"coordination": 6.7, "bond_A": 2.348, "bader_charge_e": 2.16, "mean_born_charge_e": 4.41, "shift_against_O_pm_per_MV_per_cm": 0.67}, "Zr": {"coordination": 6.7, "bond_A": 2.144, "bader_charge_e": 2.68, "mean_born_charge_e": 5.29, "shift_against_O_pm_per_MV_per_cm": 0.58}, "O": {"coordination": 3.4, "bond_A": 2.147, "bader_charge_e": -1.34, "mean_born_charge_e": -2.65}, "F": {"coordination": 2.7, "bond_A": 2.234, "bader_charge_e": -0.81, "mean_born_charge_e": -1.58, "shift_against_O_pm_per_MV_per_cm": -0.13}}, "largest_shear_stress_that_the_held_shape_leaves_GPa": 0.2, "vacancies'_and_guest_anions'_sites": [{"what": "F", "bonded_sites": ["La", "Zr", "Zr"], "nearest_dopant_A": 2.1}], "effective_polar_frequency_per_cm": 341, "ions'_part_of_the_permittivity_33": {"linear": 15.9, "between fields of ±1 MV/cm": 15.9}}}}, "changes": {"from": "ZrO2, stress-free", "the polar phase's mean static permittivity": {"r²SCAN+rVV10": 0.4, "r²SCAN": 0.5, "PBEsol": 0.4, "LDA": 0.4, "HSE06": 0.4, "methods_agree_on_the_sign": "yes"}, "the polar phase's e33, in C/m²": {"r²SCAN+rVV10": -0.07, "r²SCAN": -0.06, "PBEsol": -0.04, "LDA": -0.04, "HSE06": -0.04, "methods_agree_on_the_sign": "yes"}, "the polar phase's d33 with its plane clamped, in pm/V": {"r²SCAN+rVV10": -0.38, "r²SCAN": -0.31, "PBEsol": -0.25, "LDA": -0.28, "HSE06": -0.23, "methods_agree_on_the_sign": "yes"}, "the tetragonal phase's mean static permittivity": {"r²SCAN+rVV10": 1.6, "r²SCAN": 2.0, "PBEsol": 2.0, "LDA": 0.8, "HSE06": 3.1, "methods_agree_on_the_sign": "yes"}, "the monoclinic phase's mean static permittivity": {"r²SCAN+rVV10": 0.2, "r²SCAN": 0.3, "PBEsol": 0.3, "LDA": 0.2, "HSE06": 0.4, "methods_agree_on_the_sign": "too close to tell"}}, "r²SCAN+rVV10_structure_of_the_polar_phase": {"cell_A": [[10.574, 0.0, 0.0], [0.0, 10.166, 0.0], [0.0, 0.0, 10.213]], "fractional_positions": {"La": "0.9899 0.9925 0.9938", "Zr": "0.9837 0.9914 0.4997; 0.0138 0.7532 0.7464; 0.0146 0.7577 0.2500; 0.9856 0.4907 0.0003; 0.9820 0.4928 0.5033; 0.0156 0.2592 0.7467; 0.0124 0.2681 0.2634; 0.7622 0.9899 0.7446; 0.7642 0.9913 0.2512; 0.7341 0.7586 0.0009; 0.7351 0.7580 0.4988; 0.7643 0.4893 0.7519; 0.7650 0.4932 0.2486; 0.7313 0.2587 0.0009; 0.7315 0.2569 0.4995; 0.4840 0.9916 0.9995; 0.4833 0.9902 0.5006; 0.5157 0.7565 0.7503; 0.5153 0.7600 0.2500; 0.4875 0.4938 0.0000; 0.4850 0.4916 0.5002; 0.5156 0.2564 0.7499; 0.5148 0.2581 0.2507; 0.2644 0.9881 0.7510; 0.2656 0.9911 0.2520; 0.2374 0.7540 0.9987; 0.2342 0.7586 0.4993; 0.2658 0.4907 0.7482; 0.2665 0.4938 0.2521; 0.2436 0.2667 0.9997; 0.2360 0.2571 0.4992", "O": "0.8595 0.8482 0.8655; 0.8838 0.8543 0.6211; 0.8663 0.8578 0.3755; 0.8737 0.8444 0.1303; 0.9338 0.5846 0.8176; 0.8161 0.5907 0.5719; 0.9330 0.5898 0.3217; 0.8147 0.5859 0.0662; 0.8657 0.3518 0.8762; 0.8824 0.3552 0.6246; 0.8645 0.3576 0.3771; 0.8876 0.3575 0.1281; 0.9256 0.0915 0.7916; 0.8106 0.0855 0.5574; 0.9354 0.0917 0.3142; 0.8061 0.0977 0.0780; 0.6137 0.8925 0.8741; 0.6323 0.8909 0.6227; 0.6146 0.8935 0.3745; 0.6321 0.8963 0.1240; 0.6803 0.6551 0.8208; 0.5669 0.6581 0.5699; 0.6842 0.6604 0.3190; 0.5671 0.6597 0.0718; 0.6143 0.3926 0.8741; 0.6337 0.3921 0.6250; 0.6152 0.3943 0.3746; 0.6345 0.3937 0.1252; 0.6794 0.1564 0.8218; 0.5654 0.1572 0.5723; 0.6800 0.1602 0.3205; 0.5585 0.1623 0.0691; 0.3677 0.8545 0.8748; 0.3834 0.8553 0.6249; 0.3654 0.8561 0.3751; 0.3873 0.8589 0.1247; 0.4323 0.5902 0.8217; 0.3167 0.5903 0.5703; 0.4343 0.5919 0.3212; 0.3190 0.5899 0.0720; 0.3667 0.3560 0.8732; 0.3850 0.3547 0.6232; 0.3653 0.3569 0.3735; 0.3865 0.3587 0.1237; 0.4280 0.0917 0.8212; 0.3150 0.0898 0.5714; 0.4318 0.0913 0.3226; 0.3072 0.0913 0.0709; 0.1257 0.8774 0.8634; 0.1330 0.8939 0.6207; 0.1147 0.8943 0.3741; 0.1442 0.8815 0.1304; 0.1810 0.6490 0.8218; 0.0674 0.6581 0.5699; 0.1828 0.6586 0.3222; 0.0650 0.6586 0.0688; 0.1173 0.3886 0.8776; 0.1346 0.3918 0.6263; 0.1159 0.3972 0.3799; 0.1374 0.3969 0.1282; 0.1729 0.1488 0.8335; 0.0660 0.1624 0.5646; 0.1820 0.1618 0.3178", "F": "0.0676 0.1836 0.0793"}}, "run_times": ["one phase's search with PET-MAD, and its r²SCAN+rVV10 relaxations in our DFT code, 6 runs (96 atoms): 672 to 1,825 s each on 8 vCPUs (Intel Xeon).", "r²SCAN+rVV10 relaxations and responses to fields and strains, for 3 phases, in our DFT code (96 atoms): 4,048 s on 16 vCPUs (AMD EPYC).", "the phases relaxed again in r²SCAN, in our DFT code, with steps from PET-MAD (96 atoms): 275 s on 8 vCPUs (AMD EPYC).", "r²SCAN relaxations and responses to fields and strains, for 3 phases, in our DFT code (96 atoms): 1,158 s on 16 vCPUs (AMD EPYC).", "the phases relaxed again in PBEsol, in our DFT code, with steps from PET-MAD (96 atoms): 131 s on 8 vCPUs (Intel Xeon).", "PBEsol relaxations and responses to fields and strains, for 3 phases, in our DFT code (96 atoms): 1,848 s on 16 vCPUs (Intel Xeon).", "the phases relaxed again in LDA, in our DFT code, with steps from PET-MAD (96 atoms): 205 s on 8 vCPUs (Intel Xeon).", "LDA relaxations and responses to fields and strains, for 3 phases, in our DFT code (96 atoms): 1,152 s on 16 vCPUs (AMD EPYC).", "HSE06 relaxations and responses to fields and strains, for 3 phases, in our DFT code (96 atoms): 11,568 s on 16 vCPUs (AMD EPYC)."]}